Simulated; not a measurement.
{"step": "IrHCl2* → IrCl2* + H*", "face": "Ir(111)", "about": "Part of a network of reactions for the thermal atomic layer deposition of Ir on itself. The slab was cut from the crystal at rev-vdW-DF2's lattice (a = 3.859 Å), and is 11.1 Å thick, with its lowest 67% of atoms held. In rev-vdW-DF2's tests of this slab with Cl, CO and an adatom, a finer k-mesh than the energies' moved an energy of adsorption by up to 0.02 eV (1.0%), a wider cell (where the site was the same) by 0.05 eV (2.3%), and more held layers by 0.06 eV (2.9%), where the percentages are of those energies' mean size.", "method": "Plane-wave PAW DFT in our DFT code. rev-vdW-DF2 made the structures and vibrations, from starts that learned potentials proposed, and r²SCAN+rVV10, optB88-vdW and RPBE are single points on those structures. optB88-vdW is close kin to rev-vdW-DF2, so their agreement shows little, and RPBE has no dispersion, so it binds large fragments too weakly. A star marks what is adsorbed. Each fragment is alone in its cell on a clean face, where a film that grows is crowded and rough. Energies are electronic, with no zero-point energy unless they say so. The slab is Ir96, with its lowest 64 atoms held, in a cell of 1.03 nm² by 27.5 Å, with a dipole correction. Its k-mesh is 2×2 shifted for structures and 3×3 shifted for energies, which are extrapolated from a Gaussian smearing of 0.2 eV. Each energy had a search for lower electronic states. rev-vdW-DF2's also tested for a magnet, and the other methods have spin only where it found one. Wavenumbers are with the slab held still, so by the reduced mass the stretch of a bond to one of its atoms is too low, by up to about half where that atom is much the lighter. Reactants and products are each at their lowest found, and apart, from runs that aren't among those timed here. Atoms count as bonded within 1.22 times the sum of their covalent radii plus 0.1 Å, and hollows of different stacking aren't told apart.", "search": "The learned potential PET-MAD began 18 scans and 40 guesses with the bonds half made, and refined the lowest, which it also tried at 24 other places. Another learned potential climbed from 32 copies of the lowest tops. DFT tried 4 of the lowest paths, and a lower one may exist. Moves between sites and conformers are taken to be faster than the step. One calculator jumped between all these structures, which is the likely cause of any warning on its trajectory's energy.", "known_errors": ["Against 15 barriers of small molecules on Ru, Rh, Ir and NiAl, derived from measurements (three are those of functionals that match molecular beams, one of them RPBE), the mean absolute error was 0.41 eV (46% of the mean size) in rev-vdW-DF2, 0.50 (55%) in r²SCAN+rVV10, 0.35 (39%) in optB88-vdW and 0.16 (18%) in RPBE. On average rev-vdW-DF2 put the 7 from the gas 0.56 eV (77%) too low, the 5 splittings on the surface 0.29 eV (31%) too low and the 3 recombinations 0.28 eV (22%) too high. In rev-vdW-DF2, 29 differences between them of over 0.2 eV (0.87 on average) were 58% off, and 86% had the right sign. So rev-vdW-DF2 missed our pass mark (0.2 eV and 25%, with differences under 50% off and 85% right in sign). RPBE met it. Trends between faces are barely tested. No measured case had a halogen, a precursor or a large ligand, or was on Mo or a silicide.", "In all 26 whole reactions that were checked against tabulated enthalpies (of metal halides, carbonyls and RuO₄), all four methods put the way from the gaseous precursor to the film too far uphill, by a mean 1.6 to 1.9 eV a molecule (47% to 57% of the mean size). Their spread doesn't show this error, and how it's shared among the steps is unknown.", "A random 162 steps were searched again on PET-MAD alone, about three times as hard and from another seed. In rev-vdW-DF2 its top was over 0.1 eV lower (about 14% of a typical barrier) in 24, and that much higher in 11. Only 10 of the lower ones were converged saddles that lead to the products, and those were at most 0.5 eV lower.", "As a test of the program alone, VASP made r²SCAN+rVV10 single points on the same structures for 1099 steps of smaller fragments without spin. Its barriers differed from our DFT code's by a mean 0.004 eV (0.6% of their mean size), and by at most 0.03."], "outcome": "The top is a saddle that was converged on DFT's forces, with a negative curvature along its mode. DFT relaxations from its two sides gave the structures before and after it. Those could stop at 0.05 eV/Å, so either may be a shelf and no true minimum.", "top_above_the_reactants_eV": {"rev-vdW-DF2": 0.37, "r²SCAN+rVV10": 0.38, "optB88-vdW": 0.35, "RPBE": 0.36, "range": "0.03 eV, 8% of their mean size (0.03 eV without RPBE)"}, "reaction_energy_eV": {"rev-vdW-DF2": 0.12, "r²SCAN+rVV10": 0.15, "optB88-vdW": 0.1, "RPBE": 0.14, "range": "0.05 eV, 39% of their mean size (0.05 eV without RPBE)", "signs": "agree"}, "rates": {"about": "By transition-state theory, at kT/h over the highest in free energy of the top and the two sides, with no tunnelling, diffusion or count of equivalent paths. Where two fragments meet, a constant is per site, and is to be multiplied by both coverages. The adsorbate's atoms vibrate harmonically on a rigid slab, with imaginary modes and those under 50 cm⁻¹ raised to that, which understates the entropy of what is loosely bound.", "°C": [200, 300, 400], "forward": {"rev-vdW-DF2_zero_point_change_to_the_top_eV": -0.03, "rev-vdW-DF2_prefactor_over_the_top_at_300_°C_per_s": "9.4e+12", "log10_rate_constant_per_s": {"rev-vdW-DF2": [9.3, 10.0, 10.5], "r²SCAN+rVV10": [9.2, 9.9, 10.4], "optB88-vdW": [9.5, 10.1, 10.6], "RPBE": [9.4, 10.1, 10.6], "range": [0.3, 0.2, 0.2], "range_without_RPBE": [0.3, 0.2, 0.2]}}, "backward": {"rev-vdW-DF2_zero_point_change_to_the_top_eV": -0.01, "rev-vdW-DF2_prefactor_over_the_top_at_300_°C_per_s": "1.7e+12", "log10_rate_constant_per_s": {"rev-vdW-DF2": [9.7, 10.2, 10.5], "r²SCAN+rVV10": [9.9, 10.3, 10.6], "optB88-vdW": [9.6, 10.1, 10.4], "RPBE": [10.0, 10.4, 10.7], "range": [0.4, 0.3, 0.3], "range_without_RPBE": [0.3, 0.2, 0.2]}}}, "in_rev-vdW-DF2": {"apart": {"IrHCl2*": "Ir to 3 Ir; Cl to 1 Ir; H to 1 Ir", "IrCl2*": "Ir to 3 Ir; Cl to 1 Ir", "H*": "H to 1 Ir"}, "along_the_path": {"before": {"eV_against_the_top_on_the_structures_mesh": -0.29, "parting_Ir1–H4_Å": 1.7, "bonded": "Ir to 3 Ir; Cl to 1 Ir; H to 1 Ir"}, "top": {"eV_against_the_top_on_the_structures_mesh": 0.0, "parting_Ir1–H4_Å": 2.56, "bonded": "Ir to 3 Ir; Cl to 1 Ir; H to 1 Ir"}, "after": {"eV_against_the_top_on_the_structures_mesh": 0.0, "parting_Ir1–H4_Å": 2.77, "bonded": "Ir to 4 Ir; Cl to 1 Ir; H to 1 Ir"}}, "at_the_top": {"bonds_to_the_slab_Å": {"Ir1–Ir(s)": [2.44, 2.44, 2.84], "Cl3–Ir(s)": [2.42], "H4–Ir(s)": [1.6]}, "own_bonds_Å": {"Ir1–Cl2": 2.25, "Ir1–Cl3": 2.34}, "bader_charge_e": -0.24, "bader_charges_e": {"Ir1": 0.44, "Cl2": -0.36, "Cl3": -0.3, "H4": -0.02}, "work_function_eV": {"clean": 5.75, "with_it": 5.95}, "d_band_centre_of_the_bonded_atoms_when_clean_eV": -2.13, "largest_move_of_a_slab_atom_Å": 0.2, "wavenumbers_cm-1": "61i 44 47 85 118 138 195 224 279 342 365 2129", "structure_Å": "Ir1 0.00 0.00 1.96; Cl2 -0.76 0.45 4.03; Cl3 1.97 -1.13 2.52; H4 -2.21 1.28 1.77; Ir(s) -1.94 1.12 0.20; Ir(s) -0.69 -1.33 0.03; Ir(s) 0.81 1.26 0.03; Ir(s) 2.18 -1.26 0.12"}}, "notes_on_the_results": {"doubts": ["IrCl2* is 0.15 eV higher in rev-vdW-DF2 in the lowest pose found with no bond past the usual limit."]}, "run_times": ["a search for a fragment's poses with the learned potential PET-MAD (100 atoms): 626 s on 16 vCPUs (AMD EPYC).", "a search for a step's saddles with the learned potential PET-MAD (100 atoms): 1,158 s on 16 vCPUs (Intel Xeon).", "rev-vdW-DF2 search for a saddle and its ends in our DFT code, with the learned potential PET-MAD choosing the steps, 2 runs (100 atoms): 910 to 1,487 s each on 16 vCPUs (AMD EPYC, Intel Xeon).", "rev-vdW-DF2 relaxation of a slab in our DFT code (96 atoms): 58 s on 16 vCPUs (AMD EPYC).", "rev-vdW-DF2 single point on a slab in our DFT code, with a search for lower electronic states, 3 runs (96 to 100 atoms): 30 to 885 s each on 16 vCPUs (AMD EPYC, Intel Xeon).", "r²SCAN+rVV10 single point on a slab in our DFT code, with a search for lower electronic states, 2 runs (96 to 100 atoms): 206 to 348 s each on 16 vCPUs (AMD EPYC).", "optB88-vdW single point on a slab in our DFT code, with a search for lower electronic states, 2 runs (96 to 100 atoms): 52 to 89 s each on 16 vCPUs (AMD EPYC, Intel Xeon).", "RPBE single point on a slab in our DFT code, with a search for lower electronic states, 2 runs (96 to 100 atoms): 39 to 88 s each on 16 vCPUs (AMD EPYC).", "searches for saddles and their ends with a learned potential, and not DFT (100 atoms): 14 s on one shared H100.", "rev-vdW-DF2 force constants of an adsorbate by finite differences in our DFT code (100 atoms): 521 s on 16 vCPUs (AMD EPYC)."]}